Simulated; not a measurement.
{"formula": "LaYbOs2Si2", "space_group": "P4mm", "property": "plasma frequency and Fermi velocity", "method": {"name": "r²SCAN", "program": "The DFT code and BoltzTraP2 26.3.1", "known_error": "In our tests on 28 metals, its plasma frequencies missed the measured ones by 13% in the median and were mostly too high, most of all in the magnets Fe and FeSn, at 1.7 and 2.6 times the measured."}, "notes": ["BoltzTraP2 interpolated the bands from 168 irreducible k-points. The sums over the Fermi surface are at 300 K, without spin–orbit coupling. The plasma frequency is Drude's, unscreened. All electrons are taken to have one mean free path λ, which isn't calculated. Correlations that make electrons heavier are left out.", "The remaining notes are on the crystal's structure and ground state.", "r²SCAN binds trivalent Yb too weakly, by about 0.6 eV for each Yb atom beyond its usual error, and divalent YbCl₂ by 0.4, in our tests against measurement. It also puts Yb's filled 4f levels too high, which narrows the gap of a compound of divalent Yb or closes it."], "caution": "The crystal's structure or ground state is in some doubt; see the notes after the results.", "values": {"plasma_frequency_eV": 2.67, "rms_fermi_velocity_1e5_m_per_s": 2.83, "resistivity_times_mean_free_path_1e-16_ohm_m2": 20.4, "lowest_plasma_frequency_eV": 2.56, "highest_plasma_frequency_eV": 2.88, "resistivity_times_mean_free_path_along_best_axis_1e-16_ohm_m2": 17.3, "resistivity_times_mean_free_path_along_worst_axis_1e-16_ohm_m2": 22.3}, "structure": {"cell": {"a": 4.251, "c": 6.802}, "sites": [["La", "1a", 0, 0, 0], ["Yb", "1b", 0.5, 0.5, 0.3585], ["Os", "2c", 0.5, 0, 0.665], ["Si", "1a", 0, 0, 0.4955], ["Si", "1b", 0.5, 0.5, 0.84]], "relaxed_in": "r²SCAN", "starting_structure": "a calculated one from the Open Quantum Materials Database"}, "ground_state": {"method": "r²SCAN", "program": "dft", "energy_above_hull_meV_per_atom": 4, "magnetic_order": "none"}, "notes_on_the_results": {"notes": ["The plasma frequency is 2.56 eV in the ab plane and 2.88 along c, with a root mean square of 2.67. On their own k-mesh, these sums have 0.70 states per eV and atom at the Fermi level.", "The resistivity times λ is 22.3 × 10⁻¹⁶ Ω m² in the ab plane and 17.3 along c, with a harmonic mean of 20.4.", "The remaining notes are on the crystal's structure and ground state.", "Spin–orbit coupling takes the ground state's density of states at the Fermi level from 0.74 to 1.15 per eV per atom. So large a change may come from a sharp peak, and is then unreliable."]}, "run_times": {"this_property": ["r²SCAN single point with band energies, 2 runs (6 atoms, 384 k-points): 7 s (bands at 72 k-points) and 11 s (bands at 168 k-points) on 4 vCPUs (AMD EPYC).", "r²SCAN single point with band energies (6 atoms, 384 k-points, bands at 320 k-points): 12 s on 16 vCPUs (Intel Xeon).", "BoltzTraP2, band interpolation and Boltzmann transport, 2 runs (6 atoms, 10 bands): 5 s (72 irreducible k-points) and 6 s (168 irreducible k-points) on 4 vCPUs (AMD EPYC).", "Together these used 5.1 vCPU-minutes."]}}